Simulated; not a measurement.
{"formula": "NbNi7As2", "space_group": "I4/mmm", "property": "optical response and colour of a metal", "method": {"name": "r²SCAN", "program": "dft", "known_error": "In our tests on 21 metals, its reflectance near 633 nm missed the measured one by 4 percentage points in the median, but by 19 to 28 in copper, TiN and AuAl₂, and in an earlier test by 38 in VN."}, "notes": ["The spectrum is that of independent particles, without local fields or spin–orbit coupling. The free electrons' damping isn't calculated, but taken as 0.1 eV. The transitions between bands are smeared by 0.1 eV, and their lifetimes, which would smooth peaks and dips, are left out.", "A reflectance is a flat surface's at normal incidence, and the colour is that of its mirror reflection in daylight. They and ε are means over polarisations. The film is free-standing and has that mean ε, and the sunlight is AM1.5G. The sphere is far smaller than the wavelength, and a value for a range is a mean over photon energy.", "These are the figures of the magnetic order that is given, and can change much with that order. The plasma energy and colour can be far off if the moments are false.", "The lowest plasmon is taken as the first energy at which ε₁ rises through zero with an ε₂ under 2, or under 5 if that zero is sharp. The strongest peak of energy loss can lie far higher. Over 8 eV ε₁ often grazes zero, so the plasmon can be many eV wide, and another zero could have counted. Its energy hasn't been tested against measurement."], "caution": "The crystal's structure or ground state is in some doubt; see the notes after the results.", "structure": {"cell": {"a": 3.673, "c": 19.015}, "sites": [["Nb", "2a", 0, 0, 0], ["Ni", "2b", 0, 0, 0.5], ["Ni", "4d", 0, 0.5, 0.25], ["Ni", "8g", 0, 0.5, 0.0945], ["As", "4e", 0, 0, 0.3263]], "relaxed_in": "r²SCAN", "starting_structure": "a calculated one from the Alexandria database"}, "values": {"unscreened_plasma_energy_of_free_electrons_eV": 2.77, "least_unscreened_plasma_energy_over_polarisations_eV": 1.86, "polarisation_of_plasmon_and_onset": "across c", "lowest_plasmon_eV": 17.42, "interband_onset_eV": null, "reflectance_percent": {"450 nm": 56, "550 nm": 60, "633 nm": 63, "650 nm": 64}, "permittivity_at_633_nm": {"ε1": -6.0, "ε2": 27}, "interband_ε2": {"0.5 eV": 75, "0.75 eV": 62, "1 eV": 38, "1.25 eV": 51, "1.5 eV": 44, "2 eV": 25, "3 eV": 15, "5 eV": 6.8}, "plasmonic_quality_−ε1/ε2_at_633_nm": 0.22, "colour_CIELAB": {"L*": 82, "a*": 0, "b*": 4, "C*": 4}, "sunlight_absorbed_by_an_opaque_piece_percent": 38, "daylight_through_a_10_nm_film_percent": 18, "width_of_hyperbolic_range_eV": 0.0, "absorption_of_a_small_sphere_in_water_um2_per_um3": {"400 to 700 nm": 13, "700 to 1350 nm": 3.4}, "mean_interband_ε2_from_800_to_2500_nm": 53}, "ground_state": {"method": "r²SCAN", "program": "dft", "energy_above_hull_meV_per_atom": 54, "magnetic_order": "ferromagnetic"}, "notes_on_the_results": {"notes": ["The free electrons' plasma energy is 2.77 eV (3.1 across c and 1.9 along c). The plasmon is given for light polarised across c, where the crystal conducts best. That polarisation's ε₁ first rises through zero at 0.32 eV, but with an ε₂ of 90 that is too damped to count as a plasmon. The lowest zero that is sharp, or has little loss, is the plasmon at 17.42 eV.", "Up to 8 eV, the mean ε₂ of the transitions between bands has local peaks of 77 at 0.6 eV and 55 at 1.3 eV. For light polarised across c, the ε₂ of the transitions between bands is already over 1 at 0.3 eV, the lowest energy that is looked at, so no onset is given. A clear window, in which it stays under 1 just above the plasmon, is looked for only where the plasmon lies under 5 eV.", "At 633 nm, depending on the polarisation, it reflects 61% across c and 68% along c, a contrast of 7 points.", "The absorption of a small sphere of it in water has no strong, clear peak between 0.5 and 5 eV, but rises to 72 μm² per μm³ by 5 eV. The sphere's plasmon needs ε₁ near −3.5 and a small ε₂.", "From 1.36 eV to 1.83 eV, ε₁ is negative for one polarisation and positive for another, and that is the widest of several such stretches. But to count as hyperbolic it has to be larger in size than ε₂ in both, and no such range is 0.05 eV wide. Within that stretch it comes nearest at 1.47 eV, where ε is 11 + 29i across c and −34 + 83i along c.", "The remaining notes are on the crystal's structure and ground state.", "DFT often gives a metal weak moments that the real one lacks, so this one's may not be real."]}, "run_times": {"this_property": ["r²SCAN single point with independent-particle optics (10 atoms, 784 k-points, 392-point k-mesh for the optics, 167 bands, k·p interpolation between the k-points, spin-polarised): 1.9 min on 16 vCPUs (Intel Xeon)."]}}